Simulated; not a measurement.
{"formula": "ZrPd5Au2", "space_group": "Pbam", "property": "Mössbauer parameters", "of": {"nucleus": "197Au"}, "method": {"name": "r²SCAN", "program": "dft", "known_error": "Those of linear gold(I) were 11 to 38% too small, and those of square-planar gold(III) up to 1.9 mm/s off, most of all where the measured one is near zero."}, "notes": ["Spin–orbit coupling is left out, which can move the gradients at and beside Au. In our tests it moved some heavy elements' by next to nothing, and Bi's in Bi₂Se₃ by over half."], "values": {"sites": {"Au": {"isomer_shift_mm_per_s": null, "quadrupole_splitting_mm_per_s": -1.03, "Vzz_1e21_V_per_m2": -9.63, "asymmetry": 0.17, "Vzz_axis": "at 56° to its shortest bond (to Pd)"}}}, "structure": {"cell": {"a": 5.652, "b": 11.245, "c": 4.06}, "sites": [["Zr", "2a", 0, 0, 0], ["Pd", "2c", 0, 0.5, 0], ["Pd", "4g", 0.0112, 0.2424, 0], ["Pd", "4h", 0.2407, 0.8791, 0.5], ["Au", "4h", 0.2334, 0.6291, 0.5]], "relaxed_in": "r²SCAN", "starting_structure": "a calculated one from the Alexandria database"}, "ground_state": {"method": "r²SCAN", "program": "dft", "energy_above_hull_meV_per_atom": 21, "magnetic_order": "none"}, "notes_on_the_results": {"notes": ["The parameters are for atoms at rest. Velocities are for the γ ray of 77.3 keV. The splitting has the sign of eQVzz, for the ground level's tabulated quadrupole moment Q of +547 mb (Stone, IAEA, INDC(NDS)-0833, 2021).", "At Au the isomer shift comes out as +2.31 mm/s.", "By Löwdin's projections in the DFT code, Au's d orbitals hold 9.65 electrons, and dxy + dx²−y² − (dxz + dyz)/2 − dz² is −0.03, with z along the axis of Vzz. These counts move charge from anions to cations, so they compare only between sites with like neighbours, and to about 0.03 electron. A positive imbalance makes Vzz more positive, but uneven p orbitals, which aren't counted, often outweigh it.", "The isomer shift is against a source in Pt, from the density at the nucleus by a straight line that is fitted to the measured shifts of 12 sites. It misses those by nearly a fifth of their range, so the shift isn't given as a value."]}, "run_times": {"this_property": ["r²SCAN single point with electric field gradients (16 atoms, 704 k-points): 3.9 min on 4 vCPUs (Intel Xeon).", "r²SCAN single point with electric field gradients on a coarser k-mesh as a check (16 atoms, 378 k-points): 2.2 min on 4 vCPUs (Intel Xeon).", "r²SCAN single point (16 atoms, 378 k-points): 40 s on 16 vCPUs (Intel Xeon).", "Together these used 35 vCPU-minutes."]}}